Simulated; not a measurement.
{"series": "Ti adatoms at steps of Ag", "what_changes": "the step", "about": "These values are gathered from the members' own records, and the series may have further members that aren't given here. A pair of members is compared in the methods that have both. The methods disagree on it if two put it in opposite orders, each by more than any stated margin, and it's otherwise too close to tell if one is within that margin. Signs are counted likewise. A percentage is null where the mean size is within the margin. Agreement between methods doesn't show that they're right.", "quantities": [{"quantity": "barrier for hopping along the step's foot, in eV", "methods_and_checks": ["Plane-wave PAW in the DFT code. Sites and paths were searched on a learned potential that was corrected to each member's first method, and were converged in every semilocal one, while any hybrid's values are single points. The steps lie only four to six rows apart, and wider terraces weren't tried. That, the slab's thinness and its k-mesh can each move a small value by a large part of itself. A barrier for hopping is the highest saddle on the lowest route that was found from the adatom's lowest site to a copy of it, less that site's energy. Against 5 measured barriers along steps, r²SCAN+rVV10's median error is 35% (0.27 eV), and against 10 measured Ehrlich–Schwoebel barriers it is 0.15 eV (120% of their mean size), with 0.68 eV the worst. PBEsol's are 39% and 136%, and RPBE's 30% and 98%. Always guessing the median measured value would err by 18% and 0.05 eV (44%), so both miss our marks. It was noticed afterwards that one measured descent probably counts from a trap at the step's brink. Counted so, r²SCAN+rVV10's median error falls to 0.10 eV (85%), which still misses. Real steps have kinks, at which descent can be easier."], "members": [{"member": "a B step (with a triangular microfacet) of Ag(111)", "note": "Its own record lists a doubt, and the adatom is only metastable on the surface.", "r²SCAN+rVV10": 0.248, "PBEsol": 0.276, "RPBE": 0.233}, {"member": "a close-packed step of Ag(100)", "note": "Its own record lists a doubt, and the adatom is only metastable on the surface.", "r²SCAN+rVV10": 0.311, "PBEsol": 0.398, "RPBE": 0.307}, {"member": "an A step (with a square microfacet) of Ag(111)", "note": "Its own record lists a doubt, and the adatom is only metastable on the surface.", "r²SCAN+rVV10": 0.239, "PBEsol": 0.339, "RPBE": 0.272}], "agreement": {"all methods": {"on_each_member's_sign": {"agree": 3, "disagree": 0}, "on_each_pair's_order": {"agree": 2, "disagree": 0, "too_close_to_tell": 1}}, "PBEsol against r²SCAN+rVV10": {"on_each_member's_sign": {"agree": 3, "disagree": 0}, "on_each_pair's_order": {"agree": 2, "disagree": 0, "too_close_to_tell": 1}, "mean_difference": 0.0717, "mean_absolute_difference_as_percent_of_the_mean_size": 26.9, "mean_absolute_difference_in_changes_between_members_as_percent_of_their_mean_size": 100.0}, "RPBE against r²SCAN+rVV10": {"on_each_member's_sign": {"agree": 3, "disagree": 0}, "on_each_pair's_order": {"agree": 2, "disagree": 0, "too_close_to_tell": 1}, "mean_difference": 0.00467, "mean_absolute_difference_as_percent_of_the_mean_size": 6.5, "mean_absolute_difference_in_changes_between_members_as_percent_of_their_mean_size": 66.7}}}, {"quantity": "Ehrlich–Schwoebel barrier, by a hop, in eV", "methods_and_checks": ["Plane-wave PAW in the DFT code. Sites and paths were searched on a learned potential that was corrected to each member's first method, and were converged in every semilocal one, while any hybrid's values are single points. The steps lie only four to six rows apart, and wider terraces weren't tried. That, the slab's thinness and its k-mesh can each move a small value by a large part of itself. An Ehrlich–Schwoebel barrier is the descent's saddle less that of the terrace's hop. Against 5 measured barriers along steps, r²SCAN+rVV10's median error is 35% (0.27 eV), and against 10 measured Ehrlich–Schwoebel barriers it is 0.15 eV (120% of their mean size), with 0.68 eV the worst. PBEsol's are 39% and 136%, and RPBE's 30% and 98%. Always guessing the median measured value would err by 18% and 0.05 eV (44%), so both miss our marks. It was noticed afterwards that one measured descent probably counts from a trap at the step's brink. Counted so, r²SCAN+rVV10's median error falls to 0.10 eV (85%), which still misses. Real steps have kinks, at which descent can be easier."], "members": [{"member": "a B step (with a triangular microfacet) of Ag(111)", "note": "Its own record lists a doubt, and the adatom is only metastable on the surface.", "r²SCAN+rVV10": 0.581, "PBEsol": 0.695}, {"member": "a close-packed step of Ag(100)", "note": "Its own record lists a doubt, and the adatom is only metastable on the surface.", "r²SCAN+rVV10": 0.42, "PBEsol": 0.531, "RPBE": 0.349}, {"member": "an A step (with a square microfacet) of Ag(111)", "note": "Its own record lists a doubt, and the adatom is only metastable on the surface.", "r²SCAN+rVV10": 0.614, "PBEsol": 0.765, "RPBE": 0.592}]}, {"quantity": "Ehrlich–Schwoebel barrier, by exchange, in eV", "methods_and_checks": ["Plane-wave PAW in the DFT code. Sites and paths were searched on a learned potential that was corrected to each member's first method, and were converged in every semilocal one, while any hybrid's values are single points. The steps lie only four to six rows apart, and wider terraces weren't tried. That, the slab's thinness and its k-mesh can each move a small value by a large part of itself. An Ehrlich–Schwoebel barrier is the descent's saddle less that of the terrace's hop. Against 5 measured barriers along steps, r²SCAN+rVV10's median error is 35% (0.27 eV), and against 10 measured Ehrlich–Schwoebel barriers it is 0.15 eV (120% of their mean size), with 0.68 eV the worst. PBEsol's are 39% and 136%, and RPBE's 30% and 98%. Always guessing the median measured value would err by 18% and 0.05 eV (44%), so both miss our marks. It was noticed afterwards that one measured descent probably counts from a trap at the step's brink. Counted so, r²SCAN+rVV10's median error falls to 0.10 eV (85%), which still misses. Real steps have kinks, at which descent can be easier."], "members": [{"member": "a B step (with a triangular microfacet) of Ag(111)", "note": "Its own record lists a doubt, and the adatom is only metastable on the surface.", "r²SCAN+rVV10": 0.056, "PBEsol": 0.021}, {"member": "a close-packed step of Ag(100)", "note": "Its own record lists a doubt, and the adatom is only metastable on the surface.", "r²SCAN+rVV10": -0.116, "PBEsol": -0.264, "RPBE": -0.308}, {"member": "an A step (with a square microfacet) of Ag(111)", "note": "Its own record lists a doubt, and the adatom is only metastable on the surface.", "r²SCAN+rVV10": 0.187, "PBEsol": 0.178, "RPBE": 0.068}]}, {"quantity": "energy at the step's foot, from the terrace, in eV", "methods_and_checks": ["Plane-wave PAW in the DFT code. Sites and paths were searched on a learned potential that was corrected to each member's first method, and were converged in every semilocal one, while any hybrid's values are single points. The steps lie only four to six rows apart, and wider terraces weren't tried. That, the slab's thinness and its k-mesh can each move a small value by a large part of itself. It is negative where the step's foot binds the adatom more strongly than the terrace does. It wasn't checked against measurements."], "members": [{"member": "a B step (with a triangular microfacet) of Ag(111)", "note": "Its own record lists a doubt, and the adatom is only metastable on the surface.", "r²SCAN+rVV10": -0.773, "PBEsol": -0.858}, {"member": "a close-packed step of Ag(100)", "note": "Its own record lists a doubt, and the adatom is only metastable on the surface.", "r²SCAN+rVV10": -0.477, "PBEsol": -0.534, "RPBE": -0.4}, {"member": "an A step (with a square microfacet) of Ag(111)", "note": "Its own record lists a doubt, and the adatom is only metastable on the surface.", "PBEsol": -0.841, "RPBE": -0.638}]}, {"quantity": "adsorption energy at the step's foot, in eV", "methods_and_checks": ["Plane-wave PAW in the DFT code. Sites and paths were searched on a learned potential that was corrected to each member's first method, and were converged in every semilocal one, while any hybrid's values are single points. The steps lie only four to six rows apart, and wider terraces weren't tried. That, the slab's thinness and its k-mesh can each move a small value by a large part of itself. An adsorption energy is from the clean slab and the free atom, and is negative where the atom binds. Against 26 measured adsorption energies of metal atoms, nearly all on metals, r²SCAN+rVV10's median error is 26% (0.53 eV; always guessing the measured median gives 15%), and it binds too strongly in 21. That misses our mark of 10%."], "members": [{"member": "a B step (with a triangular microfacet) of Ag(111)", "note": "Its own record lists a doubt, and the adatom is only metastable on the surface.", "r²SCAN+rVV10": -3.431, "PBEsol": -4.055, "RPBE": -2.961}, {"member": "a close-packed step of Ag(100)", "note": "Its own record lists a doubt, and the adatom is only metastable on the surface.", "r²SCAN+rVV10": -3.258, "PBEsol": -3.938, "RPBE": -2.797}, {"member": "an A step (with a square microfacet) of Ag(111)", "note": "Its own record lists a doubt, and the adatom is only metastable on the surface.", "r²SCAN+rVV10": -3.341, "PBEsol": -4.009, "RPBE": -2.908}], "agreement": {"all methods": {"on_each_member's_sign": {"agree": 3, "disagree": 0}, "on_each_pair's_order": {"agree": 3, "disagree": 0}}, "PBEsol against r²SCAN+rVV10": {"on_each_member's_sign": {"agree": 3, "disagree": 0}, "on_each_pair's_order": {"agree": 3, "disagree": 0}, "mean_difference": -0.657, "mean_absolute_difference_as_percent_of_the_mean_size": 19.7, "mean_absolute_difference_in_changes_between_members_as_percent_of_their_mean_size": 32.4}, "RPBE against r²SCAN+rVV10": {"on_each_member's_sign": {"agree": 3, "disagree": 0}, "on_each_pair's_order": {"agree": 3, "disagree": 0}, "mean_difference": 0.455, "mean_absolute_difference_as_percent_of_the_mean_size": 13.6, "mean_absolute_difference_in_changes_between_members_as_percent_of_their_mean_size": 21.4}}}]}